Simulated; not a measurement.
{"step": "N2O* → NO* + N*", "covered_by": "Cl*, 8 in the cell, or 7.8 a nm²", "face": "Ir(111)", "about": "Part of a network of reactions for the thermal atomic layer deposition of Ir on itself. The slab was cut from the crystal at rev-vdW-DF2's lattice (a = 3.859 Å), and is 11.1 Å thick, with its lowest 67% of atoms held. In rev-vdW-DF2's tests of this slab with Cl, CO and an adatom, a finer k-mesh than the energies' moved an energy of adsorption by up to 0.02 eV (1.0%), a wider cell (where the site was the same) by 0.05 eV (2.3%), and more held layers by 0.06 eV (2.9%), where the percentages are of those energies' mean size.", "method": "Plane-wave PAW DFT in our DFT code. rev-vdW-DF2 made the structures and vibrations, from starts that learned potentials proposed, and r²SCAN+rVV10, optB88-vdW and RPBE are single points on those structures. optB88-vdW is close kin to rev-vdW-DF2, so their agreement shows little. RPBE has no dispersion, so it binds large fragments too weakly, to the slab and to each other. A star marks what is adsorbed. Energies are electronic, with no zero-point energy unless they say so. PET-MAD ran with D3 dispersion. The slab is Ir96, with its lowest 64 atoms held, in a cell of 1.03 nm² by 27.5 Å, with a dipole correction. Its k-mesh is 2×2 shifted for structures and 3×3 shifted for energies, which are extrapolated from a Gaussian smearing of 0.2 eV. Each energy had a search for lower electronic states. rev-vdW-DF2's also tested for a magnet, and the other methods have spin only where it found one. In a bond or a structure the slab's atoms are marked (s) and the layer's (l), and z is from the slab's highest atom under the layer alone. Atoms count as bonded within 1.22 times the sum of their covalent radii plus 0.1 Å, and hollows of different stacking aren't told apart. Wavenumbers are with the slab held still, so by the reduced mass the stretch of a bond to one of its atoms is too low, by up to about half where that atom is much the lighter. The layer is held still too, so the stretch of a heavy atom's bond to one of its light atoms can be several times too low. The layer's copies are spectators, and whatever the equation names is added to them. Every structure has that same count, which stay whole on the slab but are arranged anew, and its energy is taken against the layer alone, as its own search arranged it, which needn't be the lowest way. What is added can squeeze the spectators into the rest of a small cell, which can cost more than on a wide face at this coverage. Only a metal atom that is added, bare or in a complex, may bond to spectators, and not if one of its ligands is their like. Any other bond to one counts as another species, and so as another step. Whether such a layer would form, or last at a process's temperature, isn't tested here. Each reactant and product is at its lowest found, in a cell of its own with the whole layer. But N2O* was sought by landing the free molecule, so a lower form may lie behind a barrier. A path may pass through such a form, and the values still count from the given one.", "the_layer_alone_in_rev-vdW-DF2": {"copies_by_their_bonds": {"Cl to 1 Ir": 4, "Cl to 3 Ir": 4}}, "search": "The learned potential PET-MAD began 18 scans and 40 guesses with the bonds half made, tried tops in 64 further arrangements of the spectators, and refined the lowest. DFT tried 2 of its lowest paths, and a lower one may exist. Moves between sites, of the spectators too, are taken to be faster than the step.", "known_errors": ["Against 15 barriers of small molecules on Ru, Rh, Ir and NiAl, derived from measurements (three are those of functionals that match molecular beams, one of them RPBE), the mean absolute error was 0.41 eV (46% of the mean size) in rev-vdW-DF2, 0.50 (55%) in r²SCAN+rVV10, 0.35 (39%) in optB88-vdW and 0.16 (18%) in RPBE. On average rev-vdW-DF2 put the 7 from the gas 0.56 eV (77%) too low, the 5 splittings on the surface 0.29 eV (31%) too low and the 3 recombinations 0.28 eV (22%) too high. In rev-vdW-DF2, 29 differences between them of over 0.2 eV (0.87 on average) were 58% off, and 86% had the right sign. So rev-vdW-DF2 missed our pass mark (0.2 eV and 25%, with differences under 50% off and 85% right in sign). RPBE met it. Trends between faces are barely tested. No measured case had a halogen, a precursor or a large ligand, or was on Mo or a silicide.", "That check is of clean faces. Among spectators only two values were checked, water's binding among O on Ru and CO's barrier to burning among O on Rh (with 0.44 of a layer, against the measured 0.5), and the mean absolute error was 0.18 eV (20% of the mean size) in rev-vdW-DF2, 0.33 (37%) in r²SCAN+rVV10, 0.18 (21%) in optB88-vdW and 0.27 (30%) in RPBE. These are too few for a pass.", "A lower arrangement may exist. A fragment that is no step's reactant has seldom had such a start.", "Of 161 random states and tops on covered faces, a search twice as long from another seed found one lower by over 0.1 eV for 29 (18%), by 1.12 eV at most, and only a higher one for 25. It found one for 1 of the 2 that had none.", "In 14 random cases with no spin in the narrower cells, VASP's r²SCAN+rVV10 gave the saddles' heights over their two ends within 0.008 eV of this program's on average (1.0% of their mean size), and 0.04 eV at worst."], "outcome": "The top is a saddle that was converged on DFT's forces, with a negative curvature along its mode. DFT relaxations from its two sides gave the structures before and after it. Those could stop at 0.05 eV/Å, so either may be a shelf and no true minimum. The N–N distance is already 2.04 Å in the minimum before this saddle, which is past what counts as a bond. ", "top_above_the_reactants_eV": {"covered": {"r²SCAN+rVV10": 1.08, "optB88-vdW": 0.97, "RPBE": 1.7}, "clean": {"rev-vdW-DF2": 0.31, "r²SCAN+rVV10": 0.38, "optB88-vdW": 0.37, "RPBE": 0.33}}, "top_above_the_free_molecule_eV": {"covered": {"r²SCAN+rVV10": 0.85, "optB88-vdW": 0.74, "RPBE": 1.76, "signs": "agree"}, "clean": {"rev-vdW-DF2": -0.25, "r²SCAN+rVV10": -0.36, "optB88-vdW": -0.22, "RPBE": 0.59}}, "top_above_the_products_eV": {"covered": {"r²SCAN+rVV10": 1.65, "optB88-vdW": 1.28, "RPBE": 1.15}, "clean": {"rev-vdW-DF2": 1.67, "r²SCAN+rVV10": 1.81, "optB88-vdW": 1.61, "RPBE": 1.5}}, "reaction_energy_eV": {"covered": {"rev-vdW-DF2": -0.42, "r²SCAN+rVV10": -0.57, "optB88-vdW": -0.31, "RPBE": 0.55, "range": "1.12 eV, 242% of their mean size (0.26 eV without RPBE)", "signs": "differ, but only by RPBE's"}, "clean": {"rev-vdW-DF2": -1.36, "r²SCAN+rVV10": -1.42, "optB88-vdW": -1.24, "RPBE": -1.17}}, "rise_of_the_top_from_the_clean_face_eV": {"r²SCAN+rVV10": 1.21, "optB88-vdW": 0.96, "RPBE": 1.17, "signs": "agree"}, "entrance": {"about": "A rough estimate of what it costs to get through the layer. PET-MAD pressed the molecule through the layer onto the slab and lifted it off in several ways, and DFT relaxed only the highest point of the lowest one or two, with the height of its centre held and springs that keep its bonds from stretching far, which can raise it. A point whose layer then moved by over 0.8 Å is passed over, so the easiest way in may be lower. It lay 3.3 Å from the slab. That is no saddle, it includes any rearranging of the layer, and the factor has no entropy. The layer moved by up to 0.4 Å in that relaxation, so a point further in may lie higher.", "above_the_free_molecule_eV": {"rev-vdW-DF2": 0.17, "r²SCAN+rVV10": 0.1, "optB88-vdW": 0.09, "RPBE": 0.69, "range": "0.60 eV, 229% of their mean size (0.08 eV without RPBE)", "signs": "agree"}, "°C": [200, 300, 400], "log10_Boltzmann_factor": {"rev-vdW-DF2": [-1.8, -1.5, -1.3], "r²SCAN+rVV10": [-1.1, -0.9, -0.8], "optB88-vdW": [-1.0, -0.8, -0.7], "RPBE": [-7.4, -6.1, -5.2], "range": [6.4, 5.3, 4.5], "range_without_RPBE": [0.8, 0.7, 0.6]}}, "rates": {"about": "By transition-state theory, at kT/h over the highest in free energy of the top and the two sides, with no tunnelling, diffusion or count of equivalent paths. Where two fragments meet, a constant is per site, and is to be multiplied by both coverages. The adsorbate's atoms vibrate harmonically on a rigid slab, with imaginary modes and those under 50 cm⁻¹ raised to that, which understates the entropy of what is loosely bound. They leave out the layer's own vibrations and the entropy of its arrangements.", "°C": [200, 300, 400], "forward": {"rev-vdW-DF2_zero_point_change_to_the_top_eV": -0.04, "rev-vdW-DF2_prefactor_over_the_top_at_300_°C_per_s": "2.4e+10", "log10_rate_constant_per_s": {"rev-vdW-DF2": [0.4, 2.1, 3.3], "r²SCAN+rVV10": [-0.6, 1.3, 2.6], "optB88-vdW": [0.5, 2.2, 3.4], "RPBE": [-7.3, -4.2, -2.0], "range": [7.8, 6.4, 5.4], "range_without_RPBE": [1.1, 0.9, 0.8]}}, "backward": {"rev-vdW-DF2_zero_point_change_to_the_top_eV": -0.04, "rev-vdW-DF2_prefactor_over_the_top_at_300_°C_per_s": "9.7e+12", "log10_rate_constant_per_s": {"rev-vdW-DF2": [-1.5, 1.1, 2.9], "r²SCAN+rVV10": [-4.2, -1.2, 1.0], "optB88-vdW": [-0.3, 2.1, 3.8], "RPBE": [1.2, 3.3, 4.8], "range": [5.4, 4.5, 3.8], "range_without_RPBE": [3.9, 3.3, 2.8]}}, "from_the_gas": {"about": "Of an ideal gas that is trapped at every collision, and then either leaves or takes this step, on 15 sites a nm². It assumes a free way to where the path begins, which may be a ready hole in the layer, so the real chance may be orders of magnitude lower, as by the entrance's factor.", "collisions_per_site_and_s_at_10_Pa": [12000.0, 11000.0, 10000.0], "log10_chance_per_collision_if_the_way_in_is_free": {"rev-vdW-DF2": [-12.3, -10.8, -9.6], "r²SCAN+rVV10": [-12.8, -11.2, -10.0], "optB88-vdW": [-11.7, -10.2, -9.2], "RPBE": [-22.5, -19.2, -16.8], "range": [10.8, 9.0, 7.6], "range_without_RPBE": [1.1, 1.0, 0.8]}}}, "in_rev-vdW-DF2": {"apart": {"N2O*": "it lies clear of the slab", "N*": "N to 3 Ir", "NO*": "N to 1 Ir"}, "along_the_path": {"before": {"eV_against_the_top_on_the_structures_mesh": -0.13, "parting_N1–N2_Å": 2.04, "bonded": "N to 3 Ir"}, "top": {"eV_against_the_top_on_the_structures_mesh": 0.0, "parting_N1–N2_Å": 1.96, "bonded": "N to 3 Ir"}, "after": {"eV_against_the_top_on_the_structures_mesh": -0.12, "parting_N1–N2_Å": 2.51, "bonded": "N to 3 Ir; N to 1 Ir"}}, "at_the_top": {"bonds_to_the_slab_Å": {"N1–Ir(s)": [1.95, 1.98, 2.0]}, "own_bonds_Å": {"N2–O3": 1.13}, "bader_charge_e": -0.49, "bader_charges_e": {"N1": -0.7, "N2": 0.56, "O3": -0.35}, "work_function_eV": {"the_layer_alone": 6.01, "with_it": 5.71}, "wavenumbers_cm-1": "29i 109 160 233 380 481 547 588 1834", "to_the_nearest_spectators_Å": ["O3–Cl(l) 2.90", "N2–Cl(l) 3.01", "N1–Cl(l) 3.38"], "structure_Å": "N1 0.00 0.00 1.18; N2 0.61 -0.82 2.85; O3 -0.15 -0.87 3.69; Ir(s) 0.01 -1.57 0.02; Ir(s) -1.39 0.85 0.04; Ir(s) 1.40 0.88 0.09; Cl(l) -2.61 -1.57 2.32; Cl(l) 2.91 0.94 2.05; Cl(l) -2.86 1.64 1.90"}}, "notes": ["N2O* is bound differently on the clean face (N to 1 Ir; O to 1 Ir), so the two faces' values are of unlike states."], "run_times": ["a search for a fragment's layers with the learned potential PET-MAD (112 atoms): 2,053 s on 16 vCPUs (AMD EPYC).", "anneals by molecular dynamics, and relaxations with a learned potential, and not DFT (104 atoms): 101 s on one shared H100.", "relaxations with a learned potential, and not DFT (104 atoms): 1 s on one shared H100.", "rev-vdW-DF2 relaxation of a slab in our DFT code, 5 runs (104 atoms): 65 to 142 s each on 16 vCPUs (AMD EPYC).", "rev-vdW-DF2 single point on a slab in our DFT code, with a search for lower electronic states, 3 runs (104 to 107 atoms): 75 to 1,238 s each on 16 vCPUs (AMD EPYC, Intel Xeon).", "a search for a fragment's poses with the learned potential PET-MAD (99 atoms): 608 s on 16 vCPUs (AMD EPYC).", "a search for a step's saddles with the learned potential PET-MAD, 2 runs (99 to 107 atoms): 601 to 1,952 s each on 16 vCPUs (AMD EPYC).", "a search for a fragment's poses among spectators with the learned potential PET-MAD (107 atoms): 757 s on 16 vCPUs (AMD EPYC).", "rev-vdW-DF2 search for a saddle and its ends in our DFT code, with the learned potential PET-MAD choosing the steps, 4 runs (107 atoms): 532 to 2,215 s each on 16 vCPUs (AMD EPYC, Intel Xeon).", "r²SCAN+rVV10 single point on a slab in our DFT code, with a search for lower electronic states, 2 runs (104 to 107 atoms): 242 to 681 s each on 16 vCPUs (AMD EPYC, Intel Xeon).", "optB88-vdW single point on a slab in our DFT code, with a search for lower electronic states, 2 runs (104 to 107 atoms): 56 to 86 s each on 16 vCPUs (AMD EPYC).", "RPBE single point on a slab in our DFT code, with a search for lower electronic states, 2 runs (104 to 107 atoms): 60 to 92 s each on 16 vCPUs (AMD EPYC).", "rev-vdW-DF2 force constants of an adsorbate by finite differences in our DFT code (107 atoms): 769 s on 16 vCPUs (Intel Xeon)."]}